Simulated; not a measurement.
{"formula": "SrZn2Al2", "space_group": "I4/mmm", "property": "relaxed structure and formation energy", "method": {"name": "r²SCAN", "program": "dft", "known_error": "On alloys and other crystals with few anions or none in our tests, it missed measured formation enthalpies by 0.05 eV per atom and volumes by 1.5% on average. Its competing phases and elements may have used one too. Put on one zero, their energies agreed within 0.13 meV per atom in nine of ten, but about one magnetic run in fifty ended in another state."}, "notes": ["A learned potential took the relaxation's first steps, and DFT finished it. No distortion of lower symmetry was looked for, except any that an order of spins or orbitals brings, so the crystal may be unstable against one.", "The hull is built from a list of measured and predicted phases of these elements, in the same method. Most of those were relaxed by a learned potential and then loosely by DFT, which in a few left the potential's cell as it was.", "The states at the Fermi level are averaged over about 0.1 eV.", "The formation energy is relative to fcc Sr (ferromagnetic in r²SCAN, unlike the real metal; the moments lower that metal by about 8 meV per Sr atom), hcp Zn and fcc Al.", "Our list of phases has no other structure of this formula, so none was compared."], "values": {"formation_energy_eV_per_atom": -0.329, "energy_above_hull_meV_per_atom": 0, "cohesive_energy_eV_per_atom": 2.71, "band_gap_eV": 0.0, "states_at_fermi_level_per_eV_per_atom": 0.34, "unenhanced_sommerfeld_coefficient_mJ_per_K2_per_mol_of_atoms": 0.81, "density_g_per_cm3": 4.45, "volume_Å3_per_atom": 20.34, "magnetic_order": "none", "dimensions_of_bonding": 3, "is_polar": false, "nearest_neighbours_Å": {"Zn–Zn": 2.57, "Zn–Al": 2.62, "Sr–Zn": 3.26}, "neighbours": {"Sr": "8 Zn at 3.26 Å and 8 Al at 3.54 Å", "Zn": "1 Zn at 2.57 Å, 4 Al at 2.62 Å and 4 Sr at 3.26 Å", "Al": "4 Zn at 2.62 Å, 4 Al at 3.00 Å and 4 Sr at 3.54 Å [distorted cuboctahedron]"}, "lowest_mixture_of_other_formulas": [{"formula": "SrZnAl3", "space_group": "I4mm", "share_of_atoms": 0.667, "formation_energy_eV_per_atom": -0.316, "structure_is_by_analogy": true}, {"formula": "SrZn5", "space_group": "Pnma", "share_of_atoms": 0.267, "formation_energy_eV_per_atom": -0.26, "structure_is_from": "the Materials Project"}, {"formula": "SrZn2", "space_group": "Imma", "share_of_atoms": 0.067, "formation_energy_eV_per_atom": -0.246, "structure_is_from": "the Materials Project"}], "energy_above_that_mixture_meV_per_atom": -33}, "structure": {"cell": {"a": 4.238, "c": 11.327}, "sites": [["Sr", "2a", 0, 0, 0], ["Zn", "4e", 0, 0, 0.3866], ["Al", "4d", 0, 0.5, 0.25]], "relaxed_in": "r²SCAN", "before_relaxation": {"source": "a calculated one from the Open Quantum Materials Database", "space_group": "I4/mmm", "cell": {"a": 4.25, "c": 11.361}, "sites": [["Sr", "2a", 0, 0, 0], ["Zn", "4e", 0, 0, 0.3872], ["Al", "4d", 0, 0.5, 0.25]]}}, "notes_on_the_results": {"notes": ["The relaxed crystal is itself among the listed phases, one built by analogy with a form of CaZn₂Al₂.", "No lower state came from starting with parallel spins."]}, "run_times": {"relaxation_and_ground_state": ["The learned potential PET-MAD, first guess at the structure, which DFT may not use (5 atoms): 12 s on 4 vCPUs (Intel Xeon).", "r²SCAN single point, 5 runs (5 atoms): from 6 s (288 k-points, light settings) to 9 s (864 k-points) on 4 vCPUs (AMD EPYC), summing to 40 s.", "r²SCAN relaxation, 2 runs (5 atoms): 11 s (400 k-points, 5 steps) and 15 s (864 k-points, 4 steps) on 4 vCPUs (AMD EPYC).", "r²SCAN single point with band energies (5 atoms, 512 k-points, bands at 187 k-points): 13 s on 4 vCPUs (AMD EPYC).", "Together these used 6.1 vCPU-minutes."]}}